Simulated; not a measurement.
{"formula": "Co3Pt", "space_group": "C2/m", "property": "orbital make-up of the electronic states", "method": {"name": "r²SCAN, with Löwdin's projections of the states", "program": "our DFT code", "known_error": "In our tests on 61 crystals, our DFT code and VASP agreed within 0.05 eV on a centre and 1 point on a share nine times in ten, but another choice of orbitals often changes a share by 10 to 60% of itself, and typically moves a centre by 0.1 eV, or by 0.3 for an early metal's d and 0.7 for a metal's p."}, "notes": ["Our DFT code projects the states on free atoms' orbitals, made orthogonal by Löwdin's method, and our own script averages over energy, so counts and shares are approximate.", "A shell's centre is the mean energy of the middle 80% of its filled states, over all its element's atoms, and its marks are the means around their 10% and 90% points. Its count includes its share of the bonds, so a formally empty shell has one too.", "Energies are from the Fermi level, and states are counted down to −12 eV. A shell may have gaps between its marks, so its centre is a mean and needn't be a level. Weight in a distant band can pull a mark far out, and the centre too.", "Densities of states are of both spins, and are converged to about 5%, except beside narrow peaks and in dips. Those at the Fermi level are averaged over about 0.1 eV, so beside a steep edge they take in its tail.", "The rest of the states lies in shells that aren't named, such as most elements' outer s, or in no orbital, as between the atoms. Most metals' empty p shells aren't projected on, so their neighbours' counts and shares take in part of that weight.", "These states are calculated without spin–orbit coupling, which would split Pt 5d.", "The remaining notes are on the crystal's structure and ground state.", "r²SCAN puts the magnetic metals Cr, Fe and Co too low in energy beside many of their compounds, so one that has been made can seem unstable, most of all where that element is among its competing phases.", "r²SCAN can give a metal moments that are too large, or that the real one lacks, and can choose the wrong order."], "caution": "The crystal's structure or ground state is in some doubt; see the notes after the results.", "structure": {"cell": {"a": 8.483, "b": 2.639, "c": 4.44, "beta": 102.33}, "sites": [["Co", "2a", 0, 0, 0], ["Co", "4i", 0.2555, 0, 0.7737], ["Pt", "2d", 0, 0.5, 0.5]], "relaxed_in": "r²SCAN", "starting_structure": "a calculated one from the Alexandria database"}, "values": {"filled_shells": {"Co 3d": {"electrons_per_atom": 7.7, "centre_eV": -2.84, "lower_mark_eV": -5.1, "upper_mark_eV": -0.8}, "Pt 5d": {"electrons_per_atom": 9.0, "centre_eV": -4.18, "lower_mark_eV": -6.3, "upper_mark_eV": -1.4}}, "states_at_the_fermi_level_per_eV_per_atom": 0.73, "mean_states_per_eV_per_atom_in_ranges_from_the_fermi_level": {"−1.5 to 0 eV": 1.06, "−0.3 to 0 eV": 0.74, "0 to 0.3 eV": 0.88, "0 to 1.5 eV": 1.1}, "shares_at_the_fermi_level_percent": {"Co 3d": 75, "Pt 5d": 11, "the rest": 14}, "states_at_the_fermi_level_per_eV_per_atom_of_its_element": {"Co 3d": 0.74, "Pt 5d": 0.32}}, "ground_state": {"method": "r²SCAN", "program": "our DFT code", "energy_above_hull_meV_per_atom": 87, "magnetic_order": "ferromagnetic"}, "notes_on_the_results": {"notes": ["Within 1.5 eV of the Fermi level the density of states, per eV and atom and averaged over about 0.1 eV, is highest (1.69) at −1.40 eV. Within 1.5 eV of the Fermi level it is lowest (0.38) at the upper end of that range.", "The remaining notes are on the crystal's structure and ground state.", "The crystal lies 87 meV per atom above another structure of this formula, one from the Materials Project in space group P6_3/mmc."]}, "run_times": {"this_property": ["Our DFT code, r²SCAN single point with density of states (4 atoms, 1,568 k-points, 10,140-point k-mesh for the density of states, spin-polarised): 79 s on 16 vCPUs (Intel Xeon)."]}}